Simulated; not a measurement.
{"formula": "Cu6CrO8", "space_group": "Fm-3m", "property": "Bader charges", "method": {"name": "r²SCAN+U (U = 3 eV on Cu and 1 eV on Cr), with Bader's analysis of the density", "program": "our DFT code", "known_error": "In our tests on over 100 crystals, our DFT code's and VASP's mean charges of an element differed by 0.01 e in the median, and by about 0.3 e at most, in perchlorates, where our DFT code's match a calculation with all the electrons."}, "notes": ["A Bader charge is not an oxidation state: in a salt it's usually smaller, and in an alloy it also counts how the atoms share the space.", "Our own script averages the atoms' charges, and gives any maximum of the density on a bond between two like atoms of a non-metal or metalloid to those atoms.", "The remaining notes are on the crystal's structure and ground state.", "In our tests on ten oxides and oxychlorides of divalent Cu, the gap in r²SCAN with a U missed measured ones by 0.4 eV on average, and was from 1.0 too narrow to 0.4 too wide.", "r²SCAN+U can choose the wrong magnetic order, or give one to a crystal that really has none."], "caution": "The crystal's structure or ground state is in some doubt; see the notes after the results.", "structure": {"cell": {"a": 9.028}, "sites": [["Cu", "24d", 0, 0.25, 0.25], ["Cr", "4a", 0, 0, 0], ["O", "32f", 0.1351, 0.1351, 0.1351]], "relaxed_in": "r²SCAN+U (U = 3 eV on Cu and 1 eV on Cr)", "starting_structure": "a calculated one, made by putting other elements into a structure from the Materials Project or the Crystallography Open Database and relaxing it with the learned potential PET-OMat"}, "values": {"mean_charges_e": {"Cu": 1.12, "Cr": 2.04, "O": -1.09}, "mean_basin_volumes_Å3": {"Cu": 13.7, "Cr": 7.6, "O": 11.3}}, "ground_state": {"method": "r²SCAN+U", "program": "our DFT code", "energy_above_hull_meV_per_atom": 118, "magnetic_order": "antiferromagnetic"}, "notes_on_the_results": {"notes": ["The basins leave out 2% of the cell, where the density is under 0.001 electrons per bohr³.", "The remaining notes are on the crystal's structure and ground state.", "In its magnetic order, a distortion strains the crystal by up to 0.4% and shifts atoms by up to 0.03 Å, which is averaged out in the structure that is given."]}, "run_times": {"this_property": ["Our DFT code, r²SCAN+U single point with Bader charges (30 atoms, 96 k-points, spin-polarised): 2.0 min on 16 vCPUs (AMD EPYC)."]}}